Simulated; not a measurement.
{"formula": "HgIn2Te4", "space_group": "I-4", "property": "the gap and the moments in a hybrid functional", "method": {"name": "a hybrid functional, starting from the crystal as relaxed in r²SCAN+rVV10", "program": "dft", "settings": {"hybrid": "B3LYP"}, "run_in": "B3LYP", "as_run": ["The DFT code calculated the crystal as relaxed in r²SCAN+rVV10, with no atom moved, in B3LYP, which has 20% exact exchange at every range, with parameters fitted to molecules."], "in_general": "Bands and any moments are made self-consistent in the hybrid from the ground state's magnetic order, with atoms held and without spin–orbit coupling. The less a crystal screens, the more exact exchange it needs. In our tests against 125 nonmagnetic solids' measured gaps, HSE06 was mostly nearer where PBE0 gave under 5 eV, which averaged 0.5 too wide. PBE0 was nearer above. Beyond 6.5 eV both fell short. The DFT code gives the levels and the moments, and our own scripts find the band edges among them.", "caveats": ["Spin–orbit coupling, which is left out, may narrow this gap. In our tests on 257 tellurides, pooled over methods from PBE and r²SCAN to hybrids and G₀W₀, it took 0.2 eV off the gap in the median, and up to 0.6.", "Two orderings of Hg and In have been reported. This is the one in I-4, and the one in I-42m is calculated apart."]}, "notes": ["The DFT code calculated the crystal as relaxed in r²SCAN+rVV10, with no atom moved, in B3LYP, which has 20% exact exchange at every range, with parameters fitted to molecules."], "structure": {"cell": {"a": 6.284, "c": 12.457}, "sites": [["Hg", "2a", 0, 0, 0], ["In", "2b", 0, 0, 0.5], ["In", "2c", 0, 0.5, 0.25], ["Te", "8g", 0.2221, 0.2732, 0.6383]], "relaxed_in": "r²SCAN+rVV10", "starting_structure": "a measured one from the Crystallography Open Database"}, "values": {"band_gap_by_B3LYP_in_eV": 1.55}, "notes_on_the_results": {"notes": ["Band gap (B3LYP): 1.55 eV, direct, at Γ. Spin–orbit coupling, which is left out, may narrow this gap. In our tests on 257 tellurides, pooled over methods from PBE and r²SCAN to hybrids and G₀W₀, it took 0.2 eV off the gap in the median, and up to 0.6. r²SCAN+rVV10's own gap is 0.96 eV, and direct."]}, "run_times": {"this_calculation": ["B3LYP single point (7 atoms, 75 k-points): 24 s on 16 vCPUs (Intel Xeon).", "B3LYP single point with band energies (7 atoms, 75 k-points, bands at 2 k-points): 30 s on 16 vCPUs (AMD EPYC).", "Together these used 14 vCPU-minutes."]}}